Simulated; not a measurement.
{"formula": "PbYInBr6", "space_group": "P-31c", "property": "refractive index and optical absorption", "method": {"name": "r²SCAN with spin–orbit coupling, by independent particles, with the shift that would give HSE06's gap without the coupling, and without excitons, local fields or phonons", "program": "dft", "known_error": "In our tests it missed 15 measured gaps of compounds of Tl, Pb or Bi by 0.4 eV on average, mostly too low, and eight refractive indices were 4% too high."}, "notes": ["Each transition is smeared by 0.1 eV, which limits how well an onset is placed.", "In our tests on five halides of Tl or Pb, HSE06's gap with the coupling was 0.4 to 1.0 eV narrower than the measured one.", "The remaining notes are on the crystal's structure and ground state.", "The gap of a halide in r²SCAN+rVV10 is typically 25 to 35% too narrow, by our tests.", "With spin–orbit coupling a gap in r²SCAN+rVV10 is usually too narrow, so it needn't be nearer the real one than the gap without."], "values": {"refractive_index_at_long_wavelengths": 2.07, "electronic_permittivity": 4.27, "refractive_index_at_589_nm": 2.18, "refractive_index_at_589_nm_by_polarisation": {"across c": 2.2, "along c": 2.15}, "birefringence_at_long_wavelengths": 0.051, "birefringence_at_589_nm": 0.059, "abbe_number": 11, "onset_of_direct_absorption_at_1_per_μm_eV": 3.07, "onset_above_band_gap_eV": 0.01, "onset_of_direct_absorption_at_10_per_μm_eV": 3.34, "direct_absorption_at_589_nm_per_μm": 0, "efficiency_of_an_ideal_solar_cell_0.5_μm_thick_by_direct_absorption_percent": 3.6}, "structure": {"cell": {"a": 7.541, "c": 13.361}, "sites": [["Pb", "2c", "1/3", "2/3", 0.25], ["Y", "2d", "2/3", "1/3", 0.25], ["In", "2b", 0, 0, 0], ["Br", "12i", 0.0221, 0.3759, 0.6277]], "relaxed_in": "r²SCAN+rVV10", "starting_structure": "a calculated one from the Alexandria database"}, "ground_state": {"method": "r²SCAN+rVV10", "program": "dft", "energy_above_hull_meV_per_atom": 36, "magnetic_order": "none"}, "notes_on_the_results": {"notes": ["Every transition is moved up by 0.40 eV, which without the coupling would make the least direct gap 3.77 eV, as in HSE06. The coupling narrows r²SCAN's least direct gap by 0.71 eV, to 2.66 eV, which the shift makes 3.06 eV. The band gap is taken as 3.06 eV too, since the change in r²SCAN's would leave the one in HSE06 at 3.07 eV, above that direct gap.", "Up to 10 eV, the mean ε₂, smoothed by 0.1 eV, has peaks of 1.6 at 3.4 eV, 6.2 at 4.2 eV and 5.5 at 5.9 eV.", "Sunlight (AM1.5G) offers 1.5 mA/cm² above the band gap of 3.06 eV, of which a film 500 nm thick on a mirror, with no reflection at its front, absorbs 1.4. With only the radiative loss of a perfect absorber with that gap, a film's efficiency would be 3.6%.", "Without the coupling, by the same functional and shift, absorption would reach 1 per μm at 3.80 eV, which is 0.03 eV above its band gap of 3.77 eV; the index at 589 nm would be 2.14; the Abbe number would be 14.1; a film's efficiency would be 0.3%."]}, "run_times": {"this_property": ["r²SCAN single point, 2 runs (18 atoms): 12 s (18 k-points) and 22 s (75 k-points) on 4 vCPUs (Intel Xeon).", "r²SCAN single point with band energies, 4 runs (18 atoms, 18 k-points): from 8 s (bands at 25 k-points) to 17 s (bands at 19 k-points) on 16 vCPUs, summing to 44 s.", "HSE06 single point with band energies (18 atoms, 12 k-points, bands at 4 k-points): 62 s on 16 vCPUs (Intel Xeon).", "r²SCAN+SOC single point with band energies (18 atoms, 18 k-points, with a search for the band edges over many further k-points): 25 s on 16 vCPUs (Intel Xeon).", "r²SCAN+SOC single point with independent-particle optics (18 atoms, 48 k-points, 1,296-point k-mesh for the optics, 402 bands): 19 min on 16 vCPUs (Intel Xeon).", "r²SCAN single point with independent-particle optics (18 atoms, 48 k-points, 1,296-point k-mesh for the optics, 201 bands): 1.9 min on 16 vCPUs (Intel Xeon).", "r²SCAN single point with independent-particle optics (18 atoms, 48 k-points, 201 bands, k·p interpolation between the k-points): 2.8 min on 4 vCPUs (Intel Xeon).", "Together these used 6.5 vCPU-hours."]}}